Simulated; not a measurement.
{"formula": "MnSn4Te5", "space_group": "I4", "property": "refractive index and optical absorption", "method": {"name": "r²SCAN+rVV10 by independent particles, moved to HSE06's gap, without excitons, local fields, phonons or spin–orbit coupling", "program": "dft", "known_error": "We have no test on magnets, and in our tests on 54 other crystals with direct gaps over 1.2 eV, it missed the refractive index measured below the gap by 3% on average."}, "notes": ["In a magnet one shift for all transitions is crude, and those within an ion's own shell, which colour many such crystals, are missing. If p, d or f levels of Te form a band edge, spin–orbit coupling mixes them, which can brighten a weak or forbidden transition, though not one that parity forbids, and can shrink the spread between polarisations.", "HSE06 can hold up moments and open a false gap in a compound that is really a metal, as many with one d electron or a mixed valence are.", "The onsets share the error of HSE06's gap. In our tests on eight chalcogenides of divalent manganese, HSE06 missed the measured gap by 0.3 eV on average, and was about 1 eV too narrow in the one oxide.", "The remaining notes are on the crystal's structure and ground state.", "r²SCAN+rVV10 can choose the wrong magnetic order, or give one to a crystal that really has none."], "caution": "Some of these results are doubtful; see the notes after them.", "values": {"refractive_index_at_long_wavelengths": 5.78, "electronic_permittivity": 33.5, "refractive_index_at_589_nm": 4.32, "refractive_index_at_589_nm_by_polarisation": {"across c": 4.66, "along c": 3.68}, "birefringence_at_long_wavelengths": 0.318, "birefringence_at_589_nm": 1.004, "abbe_number": null, "onset_of_direct_absorption_at_1_per_μm_eV": 0.86, "onset_above_band_gap_eV": 0.45, "onset_of_direct_absorption_at_10_per_μm_eV": 1.02, "direct_absorption_at_589_nm_per_μm": 100, "efficiency_of_an_ideal_solar_cell_0.5_μm_thick_by_direct_absorption_percent": 8.0}, "structure": {"cell": {"a": 9.836, "c": 6.28}, "sites": [["Mn", "2a", 0, 0, 0], ["Sn", "8c", 0.0987, 0.299, 0.5208], ["Te", "2a", 0, 0, 0.5327], ["Te", "8c", 0.0948, 0.2834, 0.0279]], "relaxed_in": "r²SCAN+rVV10", "starting_structure": "a calculated one from the Alexandria database"}, "ground_state": {"method": "r²SCAN+rVV10", "program": "dft", "energy_above_hull_meV_per_atom": 30, "magnetic_order": "antiferromagnetic"}, "notes_on_the_results": {"notes": ["Every transition is moved up by 0.17 eV, which makes the least direct gap 0.60 eV, as in HSE06. The band gap in HSE06 is 0.41 eV, and without phonons nothing is absorbed between the two.", "The transition across r²SCAN+rVV10's least direct gap is weak: its Kane energy 2|p|²/m is 0.11 eV, as a mean over polarisations (0.06 across c and 0.22 along c). The first transition at that point whose mean Kane energy is 1 eV or more lies 0.41 eV higher.", "Some polarisation reaches 1 per μm at 0.84 eV, and at 0.93 eV all of them do, a spread of 0.09 eV. By axis, it is first reached at 0.92 eV across c and 0.84 eV along c.", "Up to 8 eV, the mean ε₂, smoothed, has peaks of 56 at 1.8 eV and 4.7 at 6.8 eV.", "Light of 589 nm lies above the direct gap, so the index there is the real part of a complex one, which we haven't tested and which can change fast with the wavelength. The mean index doesn't rise from 656 nm to 486, where it is 5.67 and 3.45, so it has no Abbe number.", "Sunlight (AM1.5G) offers 66.9 mA/cm² above the band gap of 0.41 eV, of which a film 500 nm thick on a mirror, with no reflection at its front, absorbs 53.6 by direct transitions. With only the radiative loss of a perfect absorber with that gap, a film's efficiency would be 8.0%.", "The order of its spins splits polarisations that the given structure makes alike, so the spread of the onsets is unsure, and the birefringence may owe something to that order.", "The remaining notes are on the crystal's structure and ground state.", "The ground state's band edges weren't searched for again with spin–orbit coupling, so its gap with that may be too wide.", "Calculated moments can open a gap as narrow as this crystal's in one that is really a metal, as r²SCAN's do in TaSe₂, though a real gap may also be wider."]}, "run_times": {"this_property": ["HSE06 single point with band energies, 3 runs (20 atoms, 18 k-points, spin-polarised): from 4.8 min (bands at 13 k-points) to 5.0 min (bands at 15 k-points) on 32 vCPUs (AMD EPYC), summing to 15 min.", "PBEsol+U single point (20 atoms, 6 k-points, spin-polarised): 20 s on 4 vCPUs (AMD EPYC).", "HSE06 single point (20 atoms, 18 k-points, spin-polarised): 8.7 min on 32 vCPUs (AMD EPYC).", "r²SCAN+rVV10 single point with independent-particle optics, 2 runs (20 atoms, 180 k-points, spin-polarised): 7.2 min (1 k-point for the optics, 37 empty bands) and 3.4 h (116 empty bands) on 16 vCPUs (AMD EPYC).", "Together these used 68 vCPU-hours."]}}